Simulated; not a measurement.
{"formula": "Li2O2", "space_group": "Cmce", "property": "band gap under pressure", "method": {"name": "r²SCAN, from cells of slightly less and more volume with the shape and atoms relaxed, at 0 K", "program": "dft", "known_error": "In our tests of r²SCAN on nine mostly stiff crystals without moments, the gap's dE/d ln V was on average 1.0 eV from the measured one and its dE/dP 7 meV per GPa, though a soft crystal's error per GPa can be many times that."}, "notes": ["The remaining notes are on the crystal's structure and ground state.", "The gap in r²SCAN is typically 20 to 30% too narrow, by our tests."], "caution": "Some of these results are doubtful; see the notes after them.", "structure": {"cell": {"a": 5.282, "b": 5.191, "c": 4.985}, "sites": [["Li", "8e", 0.25, 0.15, 0.25], ["O", "8f", 0, 0.0969, 0.6118]], "relaxed_in": "r²SCAN", "starting_structure": "a guess, made by putting other elements into another crystal's structure, and relaxing or resizing it with learned potentials"}, "values": {"gap_slope_with_pressure_meV_per_GPa": 37.7, "gap_slope_with_log_volume_eV": -2.34, "least_direct_gap_slope_with_log_volume_eV": -1.8, "hydrostatic_bulk_modulus_GPa": 62.1}, "measured": ["Measured on Li2O2 (P63/mmc): bulk modulus 94.77 GPa (powder, synchrotron XRD in a diamond anvil cell to 57 GPa)."], "ground_state": {"method": "r²SCAN", "program": "dft", "energy_above_hull_meV_per_atom": 56, "band_gap_eV": 3.71, "magnetic_order": "none"}, "notes_on_the_results": {"notes": ["With 2% less and more volume (steps of 0.02 in ln V), and the shape and atoms relaxed, the pressure changes by +1.30 and −1.18 GPa, which is a bulk modulus of 62.1 GPa. Each 1% of volume changes a by 0.18%, b by 0.10% and c by 0.72%.", "The r²SCAN gap changes by +46 meV when squeezed and by −48 meV when stretched, so dE/d ln V is −2.34 eV and dE/dP is 37.7 meV per GPa.", "The least direct gap changes by +36 meV when squeezed and by −36 meV when stretched, so its dE/d ln V is −1.80 eV and its dE/dP is 29.0 meV per GPa.", "A small strain leads to a lower energy, so the structure may be unstable, and these results are for it with its symmetry kept.", "The remaining notes are on the crystal's structure and ground state.", "The crystal lies 56 meV per atom above another structure of this formula, one from the Materials Project in space group P6_3/mmc."]}, "run_times": {"this_property": ["r²SCAN relaxation in a fixed cell, 6 runs (8 atoms, 576 k-points): from 4 s (1 step) to 10 s (4 steps) on 16 vCPUs, summing to 37 s.", "r²SCAN single point with band energies, 3 runs (8 atoms, 144 k-points, bands at 57 k-points): 4 to 6 s each on 4 vCPUs, summing to 15 s.", "Together these used 11 vCPU-minutes."]}}